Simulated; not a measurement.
{"formula": "Zn3TeO6", "space_group": "C2/c", "property": "spin–orbit splittings at the band edges", "method": {"name": "r²SCAN with spin–orbit coupling", "program": "dft", "known_error": "In our tests on 11 semiconductors with no atom heavier than tellurium, r²SCAN's split-off energies were typically 5% under the measured ones (in Carrier and Wei, arXiv:cond-mat/0403409), while its gaps are usually too narrow, and its spin splittings have had only one test against measurement (Sakano et al., arXiv:1205.3005)."}, "notes": ["The bands, and so the gap, were made self-consistent with spin–orbit coupling, with no atom moved.", "The crystal has an inversion, which with time reversal keeps every level twofold, so no band's spins are split.", "Coordinates of k are in the reciprocal axes of the conventional cell.", "The remaining notes are on the crystal's structure and ground state.", "A real form can lie above another if it is made at high pressure or temperature. DFT can also misrank two forms, as r²SCAN puts rutile above anatase, and hcp Co above bcc.", "The gap of an oxide of Zn, Cd, In or tetravalent Sn in r²SCAN is often half the real one."], "caution": "The crystal's structure or ground state is in some doubt; see the notes after the results.", "structure": {"cell": {"a": 14.878, "b": 8.848, "c": 10.352, "beta": 93.03}, "sites": [["Zn", "4e", 0, 0.2006, 0.25], ["Zn", "8f", 0.0263, 0.3498, 0.5507], ["Zn", "8f", 0.1367, 0.1383, 0.7575], ["Zn", "8f", 0.1626, 0.2652, 0.0576], ["Zn", "8f", 0.2036, 0.1384, 0.4265], ["Te", "4a", 0, 0, 0], ["Te", "8f", 0.1641, 0.4978, 0.3039], ["O", "8f", 0.0708, 0.0215, 0.1583], ["O", "8f", 0.0715, 0.1603, 0.9288], ["O", "8f", 0.0733, 0.1639, 0.4396], ["O", "8f", 0.0729, 0.4978, 0.9277], ["O", "8f", 0.1004, 0.343, 0.2035], ["O", "8f", 0.1094, 0.3423, 0.7], ["O", "8f", 0.2249, 0.3456, 0.9031], ["O", "8f", 0.2368, 0.3493, 0.3985], ["O", "8f", 0.2421, 0.0194, 0.8202]], "relaxed_in": "r²SCAN", "starting_structure": "a measured one from the Crystallography Open Database"}, "values": {"r²SCAN_gap_without_the_coupling_eV": 1.97, "r²SCAN_gap_with_the_coupling_eV": 1.97, "valence_top_at": "zone-boundary point k = (1, 0, 0)", "conduction_bottom_at": "Γ", "valence_spin_splitting_meV": 0, "valence_spin_splitting_coefficient_α_eV_Å": 0, "conduction_spin_splitting_meV": 0, "conduction_spin_splitting_coefficient_α_eV_Å": 0}, "ground_state": {"method": "r²SCAN", "program": "dft", "energy_above_hull_meV_per_atom": 6, "magnetic_order": "none"}, "notes_on_the_results": {"notes": ["Without the coupling, neither edge is a threefold level that lies clear of the other bands, so no split-off energy is given.", "The remaining notes are on the crystal's structure and ground state.", "The crystal lies 6 meV per atom above another structure of this formula, one built by analogy with a form of Zn₂CoTeO₆, in space group C2/c too but with its atoms arranged differently."]}, "run_times": {"this_property": ["r²SCAN+SOC single point with band energies (60 atoms, 18 k-points, with a search for the band edges over many further k-points): 67 s on 16 vCPUs (AMD EPYC)."]}}